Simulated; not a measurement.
{"formula": "VCrPd", "space_group": "P4/nmm", "property": "magnetocrystalline anisotropy and orbital moments", "method": {"name": "r²SCAN with spin–orbit coupling, in the projected form, by second variation, summed by tetrahedra", "program": "dft", "known_error": "On 20 ferromagnetic metals in our tests, given their measured structures and orders, it had the measured easy direction for 16 and the anisotropy constant within a factor of two for 10, but another order can reverse its sign. r²SCAN has no unique form for spins that can tilt. On 60 random magnets with small cells, in the DFT code but with smearing, older PAW data and coarser k-meshes, the spin–orbit part in its multicollinear form, which we trust less, differed from the projected form's by a median of 21%, and had the other sign for 6. In the projected form, second variation came within 10% of self-consistent runs for 56 of the 58 of those that had both."}, "notes": ["In the calculated order, spins are opposed in all of the Cr–Cr pairs at 2.55 Å and in all of the Cr–V pairs at 2.60 Å. The real crystal's pattern can be another.", "The anisotropy is for 0 K, and includes the dipolar energy. We haven't tested the orbital moments against measurements.", "The remaining notes are on the crystal's structure and ground state.", "r²SCAN puts the magnetic metals Cr, Fe and Co too low in energy beside many of their compounds, so one that has been made can seem unstable, most of all where that element is among its competing phases.", "r²SCAN can give a metal moments that are too large, or that the real one lacks, and can choose the wrong order."], "values": {"anisotropy_constant_MJ_per_m3": -0.23, "anisotropy_energy_meV_per_magnetic_atom": -0.03, "easy_plane_at_right_angles_to": "c", "direction_is_clear_of_the_k_point_error": true, "orbital_moments_μB": {"spins along c": {"V": -0.006, "Cr": -0.012, "Pd": 0.017}, "spins along a": {"V": -0.005, "Cr": -0.01, "Pd": 0.014}}}, "structure": {"origin_choice": 2, "cell": {"a": 2.975, "c": 9.434}, "sites": [["V", "2c", 0.25, 0.25, 0.2392], ["Cr", "2c", 0.25, 0.25, 0.9232], ["Pd", "2c", 0.25, 0.25, 0.6034]], "relaxed_in": "r²SCAN", "starting_structure": "a calculated one from the Alexandria database"}, "ground_state": {"method": "r²SCAN", "program": "dft", "energy_above_hull_meV_per_atom": 66, "magnetic_order": "antiferromagnetic"}, "notes_on_the_results": {"notes": ["Spin–orbit coupling is added to the collinear state by second variation. In r²SCAN the spin moments within atomic spheres are V ±1.38, Cr ±2.32, Pd ±0.06 μB. The magnetic atoms are taken to be those of V and Cr.", "The spins lie in the plane at right angles to c. Along c they cost 0.0302 meV per magnetic atom more, so K = −0.232 MJ/m³, to within about 0.031 from the k-points and how they are summed.", "In meV per magnetic atom, the energy along a less that along c is made of −0.0141 from spin–orbit coupling in second variation with smearing, −0.0051 from removing the smearing and −0.0110 from the dipolar fields between the atoms (without a sample's shape). Half the change in each element's spin–orbit energy is V −0.0005, Cr −0.0072, Pd −0.0068. That splits what two elements cause together equally between them, and would add up to the first part if second order were exact.", "Orbital moments are means over a site's atoms, projected on orthogonalised (Löwdin) atomic orbitals, in second variation, and positive where parallel to the atom's spin.", "The dipolar part is summed over the spin density of the run without spin–orbit coupling. It leaves out each atom's field on itself, taking an atom to be all the points that lie nearest to it. With touching spheres as the atoms, it would be −0.0107 meV per magnetic atom, in place of −0.0110.", "In its projected form, r²SCAN sees the spin density only along the direction that is being tested, so a tilt of the spins away from that direction has no exchange field.", "The finest k-mesh has 13,122 points. The directions' energies are summed on it by tetrahedra, which have no smearing but converge more slowly with the k-mesh. The density, the spin and orbital moments and the elements' shares have a Gaussian smearing of 0.1 eV. The PAW data and the cutoff, of 528 eV, are the defaults of the DFT code."]}, "run_times": {"this_property": ["r²SCAN single point (6 atoms, 486 k-points, spin-polarised): 20 s on 4 vCPUs (Intel Xeon).", "NumPy and SciPy, dipolar sum over the spin density: 2 s on 4 vCPUs (Intel Xeon).", "r²SCAN single point with force-theorem magnetic anisotropy, continued from the converged state, 2 runs (6 atoms, 486 k-points, spin-polarised): 3.0 min (3,888-point k-mesh for the non-self-consistent bands) and 5.4 min (13,122-point k-mesh for the non-self-consistent bands) on 4 vCPUs (Intel Xeon).", "Together these used 35 vCPU-minutes."]}}